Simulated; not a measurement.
{"formula": "Ti2FeAl", "space_group": "P4/mmm", "property": "relaxed structure and formation energy", "method": {"name": "r²SCAN", "program": "dft", "known_error": "On magnetic metals in our tests, it missed measured formation enthalpies by 0.08 eV per atom and volumes by 2% on average. Its competing phases and elements may have used any of our builds. Put on one zero, their energies agreed within 0.13 meV per atom in nine of ten, but about one magnetic run in fifty ended in another state."}, "notes": ["A learned potential took the relaxation's first steps, and DFT finished it. No distortion of lower symmetry was looked for, except any that an order of spins or orbitals brings, so the crystal may be unstable against one.", "The hull is built from a list of measured and predicted phases of these elements, in the same method. Most of those were relaxed by a learned potential and then loosely by DFT, which in a few left the potential's cell as it was.", "In our tests the cohesive energies of 22 transition metals missed by 0.4 eV per atom on average, and a compound carries its elements' errors in proportion.", "The states at the Fermi level are averaged over about 0.1 eV.", "The formation energy is relative to ω-Ti (lower in r²SCAN than its usual form), ferromagnetic bcc Fe and fcc Al.", "r²SCAN puts the magnetic metals Cr, Fe and Co too low in energy beside many of their compounds, so one that has been made can seem unstable, most of all where that element is among its competing phases. In our tests, the formation energies of CoSb, Co₂P, Zr₂Co, HfCo₂, FeGe, FeSi and Cr₃Si lay about 0.1 to 0.2 eV per atom above measured ones, but those of Pt's alloys with Cr or Fe (CrPt₃, FePt, FePt₃ and Fe₃Pt) lay about as far below.", "r²SCAN can give a metal moments that are too large, or that the real one lacks, and can choose the wrong order."], "caution": "Some of these results are doubtful; see the notes after them.", "values": {"formation_energy_eV_per_atom": -0.317, "energy_above_hull_meV_per_atom": 21, "cohesive_energy_eV_per_atom": 4.72, "band_gap_eV": 0.0, "states_at_fermi_level_per_eV_per_atom": 0.62, "unenhanced_sommerfeld_coefficient_mJ_per_K2_per_mol_of_atoms": 1.45, "density_g_per_cm3": 4.99, "volume_Å3_per_atom": 14.85, "magnetic_order": "ferrimagnetic", "kind_of_order_is_decided_in_this_method": false, "net_moment_μB_per_formula_unit": 0.39, "dimensions_of_bonding": 3, "is_polar": false, "nearest_neighbours_Å": {"Ti–Fe": 2.6, "Ti–Al": 2.77}, "neighbours": {"Ti": "4 Fe at 2.60 Å, 6 Ti (1 at 2.77, 4 at 3.12 and 1 at 3.34 Å) and 4 Al at 2.77 Å", "Fe": "8 Ti at 2.60 Å and 2 Al at 3.05 Å", "Al": "8 Ti at 2.77 Å, 2 Fe at 3.05 Å and 4 Al at 3.12 Å"}, "shortest_distances_of_other_pairs_Å": {"Fe–Fe": 3.12}, "lowest_mixture_of_other_formulas": [{"formula": "Ti5Fe2Al4", "space_group": "Pbam", "share_of_atoms": 0.611, "formation_energy_eV_per_atom": -0.394, "structure_is_from": "our own calculations"}, {"formula": "TiFe", "space_group": "Pm-3m", "share_of_atoms": 0.278, "formation_energy_eV_per_atom": -0.228, "structure_is_from": "the Materials Project"}, {"formula": "Ti3Al", "space_group": "P6_3/mmc", "share_of_atoms": 0.111, "formation_energy_eV_per_atom": -0.296, "structure_is_from": "the Materials Project"}], "energy_above_that_mixture_meV_per_atom": 21}, "structure": {"cell": {"a": 3.118, "c": 6.108}, "sites": [["Ti", "2g", 0, 0, 0.2264], ["Fe", "1c", 0.5, 0.5, 0], ["Al", "1d", 0.5, 0.5, 0.5]], "relaxed_in": "r²SCAN", "before_relaxation": {"source": "a calculated one from the Alexandria database", "space_group": "P4/mmm", "cell": {"a": 3.069, "c": 6.244}, "sites": [["Ti", "2g", 0, 0, 0.2241], ["Fe", "1c", 0.5, 0.5, 0], ["Al", "1d", 0.5, 0.5, 0.5]]}}, "notes_on_the_results": {"notes": ["Another structure of this formula, one from the Materials Project in space group F-43m, lies 109 meV per atom above the crystal.", "The magnetic order is undecided, since the lowest states are too close to rank with confidence."]}, "run_times": {"relaxation_and_ground_state": ["The learned potential PET-OMat, first guess at the structure, which DFT may not use (4 atoms): 9 s on 4 vCPUs (AMD EPYC).", "r²SCAN single point, 4 runs (4 atoms, spin-polarised): from 3 s (144 k-points) to 16 s (512 k-points, light settings) on 4 vCPUs (AMD EPYC), summing to 35 s.", "r²SCAN relaxation (4 atoms, 648 k-points, spin-polarised, 7 steps): 9 s on 4 vCPUs (AMD EPYC).", "r²SCAN relaxation, 4 runs (spin-polarised): from 6 s (8 atoms, 288 k-points, 5 steps) to 23 s (4 atoms, 3,600 k-points, 6 steps) on 16 vCPUs (AMD EPYC), summing to 60 s.", "r²SCAN single point, 10 runs (light settings): from 3 s (4 atoms, 512 k-points) to 13 s (8 atoms, 256 k-points, spin-polarised) on 4 vCPUs (AMD EPYC), summing to 71 s.", "r²SCAN single point, 3 runs (spin-polarised): from 7 s (16 atoms, 128 k-points, light settings) to 12 s (8 atoms, 1,800 k-points) on 16 vCPUs (AMD EPYC), summing to 29 s.", "r²SCAN single point with band energies (4 atoms, 3,600 k-points, bands at 325 k-points, spin-polarised): 9 s on 16 vCPUs (AMD EPYC).", "Together these used 34 vCPU-minutes."]}}